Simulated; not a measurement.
{"formula": "C18H13N3O3", "space_group": "P-1", "property": "refractive index and optical absorption", "method": {"name": "r²SCAN+rVV10 by independent particles, moved to HSE06's gap, without excitons, local fields, phonons or spin–orbit coupling", "program": "dft", "known_error": "In our tests on three crystals of molecules or rare-gas atoms the refractive index was 6 to 9% too high, partly because their relaxed cells are denser than the measured ones."}, "notes": ["Local fields, which are strong in a molecule or a molecular ion, would lower the index most along its bonds, and can halve the birefringence, though they hardly changed a carbonate's.", "The onsets rest on HSE06's gap, which is too narrow in such crystals, and leave out excitons, which lower a real edge and so take back much of that error, or reverse it. In our two tests, that gap lay 0.3 and 0.4 eV above the measured edge of absorption.", "Coordinates of k are in the reciprocal axes of the conventional cell."], "caution": "The crystal's structure or ground state is in some doubt; see the notes after the results.", "values": {"refractive_index_at_long_wavelengths": 2.08, "electronic_permittivity": 4.55, "refractive_index_at_589_nm": 3.13, "refractive_index_at_589_nm_by_polarisation": {"nearly perpendicular to the bc plane": 1.53, "at 42° from b": 2.23, "at 32° from c": 5.62}, "birefringence_at_long_wavelengths": 1.12, "birefringence_at_589_nm": 4.095, "abbe_number": null, "onset_of_direct_absorption_at_1_per_μm_eV": 1.92, "onset_above_band_gap_eV": 0.09, "onset_of_direct_absorption_at_10_per_μm_eV": 2.14, "direct_absorption_at_589_nm_per_μm": 2.9, "efficiency_of_an_ideal_solar_cell_0.5_μm_thick_by_direct_absorption_percent": 21.6}, "structure": {"cell": {"a": 7.01, "b": 7.857, "c": 14.589, "alpha": 80.85, "beta": 85.69, "gamma": 62.08}, "sites": [["C", "2i", 0.1545, 0.0743, 0.2331], ["C", "2i", 0.1647, 0.9347, 0.1802], ["C", "2i", 0.1746, 0.0312, 0.3275], ["C", "2i", 0.1992, 0.7487, 0.2232], ["C", "2i", 0.2025, 0.8488, 0.3748], ["C", "2i", 0.2119, 0.7058, 0.3229], ["C", "2i", 0.2189, 0.8087, 0.4724], ["C", "2i", 0.2263, 0.6055, 0.1674], ["C", "2i", 0.2306, 0.5293, 0.3726], ["C", "2i", 0.2357, 0.6357, 0.5186], ["C", "2i", 0.2475, 0.5282, 0.9444], ["C", "2i", 0.2402, 0.4958, 0.4682], ["C", "2i", 0.2669, 0.4305, 0.7905], ["C", "2i", 0.2742, 0.3833, 0.8876], ["C", "2i", 0.2878, 0.2962, 0.7346], ["C", "2i", 0.3054, 0.1975, 0.9276], ["C", "2i", 0.3189, 0.1135, 0.7765], ["C", "2i", 0.3289, 0.0617, 0.8725], ["H", "2i", 0.1334, 0.2131, 0.196], ["H", "2i", 0.1628, 0.8665, 0.0613], ["H", "2i", 0.1683, 0.1372, 0.3688], ["H", "2i", 0.2187, 0.9162, 0.5106], ["H", "2i", 0.2242, 0.6704, 0.9096], ["H", "2i", 0.2391, 0.4166, 0.3359], ["H", "2i", 0.2608, 0.4591, 0.199], ["H", "2i", 0.2509, 0.6072, 0.5935], ["H", "2i", 0.248, 0.5725, 0.7596], ["H", "2i", 0.2548, 0.3582, 0.5041], ["H", "2i", 0.2833, 0.3282, 0.6598], ["H", "2i", 0.3077, 0.1623, 1.0023], ["H", "2i", 0.3557, 0.917, 0.9024], ["O", "2i", 0.1414, 0.986, 0.0887], ["O", "2i", 0.3396, 0.0185, 0.6329], ["O", "2i", 0.3745, 0.8092, 0.7551], ["N", "2i", 0.2178, 0.6439, 0.077], ["N", "2i", 0.2493, 0.4907, 0.0338], ["N", "2i", 0.3452, 0.9715, 0.7174]], "relaxed_in": "r²SCAN+rVV10", "starting_structure": "a measured one from the Crystallography Open Database"}, "ground_state": {"method": "r²SCAN+rVV10", "program": "dft", "energy_above_hull_meV_per_atom": 329, "magnetic_order": "none"}, "notes_on_the_results": {"notes": ["Every transition is moved up by 0.61 eV, which makes the least direct gap 1.83 eV, as in HSE06. That is also its band gap.", "The transition across r²SCAN+rVV10's least direct gap, at the zone-boundary point k = (0.5, 0.5, 0), is forbidden or nearly so: its Kane energy 2|p|²/m is under 0.01 eV. The first transition at that point whose mean Kane energy is 1 eV or more lies 1.36 eV higher.", "Some polarisation reaches 1 per μm at 1.89 eV, and at 2.74 eV all of them do, a spread of 0.85 eV. The first polarisation lies at 40° from c and the last at 25° from a, 71° apart. In between, the strongest absorption falls back to 0.05 per μm, at 2.63 eV.", "Up to 9 eV, the mean ε₂, smoothed by 0.1 eV, has 6 peaks, of which the lowest in energy and the most prominent are 9.4 at 2.2 eV, 4.0 at 3.2 eV, 4.3 at 4.9 eV and 2.9 at 5.6 eV.", "Light of 589 nm lies above the direct gap, so the index there is the real part of a complex one, which we haven't tested and which can change fast with the wavelength. The mean index doesn't rise from 656 nm to 486, where it is 2.54 and 1.34, so it has no Abbe number.", "The mean indices, the absorption, its onsets and the efficiency are from n and k averaged over the three principal polarisations, whose permittivities are the eigenvalues of the complex tensor. The electronic permittivity is the mean of those eigenvalues in the static limit, and so needn't be the mean index squared. At 589 nm the three polarisations have indices of 1.53, 2.23 and 5.62, and coefficients 4πk/λ of 1.7, 0.17 and 6.8 per μm. The onsets that are given for single polarisations are for linear ones, which needn't be these. Where the polarisations differ much, a real film or powder can be far from their mean, depending on its grains' size and orientation.", "Sunlight (AM1.5G) offers 18.8 mA/cm² above the band gap of 1.83 eV, of which a film 500 nm thick on a mirror, with no reflection at its front, absorbs 15.4. With only the radiative loss of a perfect absorber with that gap, a film's efficiency would be 21.6%.", "The remaining notes are on the crystal's structure and ground state.", "Its volume ends 8% smaller than in the measured structure from which it began. The calculation leaves out thermal and zero-point expansion.", "In our tests on crystals of molecules, so narrow a gap in r²SCAN+rVV10 was typically 25 to 40% narrower than HSE06's, which may itself be too narrow."]}, "run_times": {"this_property": ["HSE06 single point with band energies (74 atoms, 18 k-points, bands at 8 k-points): 67 s on 32 vCPUs (Intel Xeon).", "r²SCAN+rVV10 single point with independent-particle optics (74 atoms, 30 k-points, 291 bands, k·p interpolation between the k-points): 65 s on 16 vCPUs (Intel Xeon).", "r²SCAN+rVV10 single point with independent-particle optics (74 atoms, 30 k-points, 1 k-point for the optics, 88 empty bands): 57 s on 16 vCPUs (Intel Xeon).", "Together these used 68 vCPU-minutes."]}}